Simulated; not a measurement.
{"formula": "NaGdCl4", "space_group": "P-1", "property": "Bader charges", "method": {"name": "r²SCAN+rVV10, with Bader's analysis of the density", "program": "our DFT code", "known_error": "In our tests on over 100 crystals, our DFT code's and VASP's mean charges of an element differed by 0.01 e in the median, and by about 0.3 e at most, in perchlorates, where our DFT code's match a calculation with all the electrons."}, "notes": ["A Bader charge is not an oxidation state: in a salt it's usually smaller, and in an alloy it also counts how the atoms share the space.", "Our own script averages the atoms' charges, and gives any maximum of the density on a bond between two like atoms of a non-metal or metalloid to those atoms.", "The remaining notes are on the crystal's structure and ground state.", "The gap of a halide in r²SCAN+rVV10 is typically 25 to 35% too narrow, by our tests.", "r²SCAN+rVV10 can choose the wrong magnetic order, or give one to a crystal that really has none."], "caution": "The crystal's structure or ground state is in some doubt; see the notes after the results.", "structure": {"cell": {"a": 6.517, "b": 6.684, "c": 6.936, "alpha": 89.78, "beta": 88.49, "gamma": 80.25}, "sites": [["Na", "2i", 0.2234, 0.1899, 0.0434], ["Gd", "2i", 0.2114, 0.7014, 0.443], ["Cl", "2i", 0.0589, 0.497, 0.7504], ["Cl", "2i", 0.0861, -0.0042, 0.7177], ["Cl", "2i", 0.3987, 0.7833, 0.1233], ["Cl", "2i", 0.4221, 0.3032, 0.3836]], "relaxed_in": "r²SCAN+rVV10", "starting_structure": "a calculated one from the Materials Project"}, "values": {"mean_charges_e": {"Na": 0.9, "Gd": 2.11, "Cl": -0.75}, "mean_basin_volumes_Å3": {"Na": 9.5, "Gd": 16.1, "Cl": 30.8}}, "ground_state": {"method": "r²SCAN+rVV10", "program": "our DFT code", "energy_above_hull_meV_per_atom": 8, "magnetic_order": "antiferromagnetic", "kind_of_order_is_decided_in_this_method": false}, "notes_on_the_results": {"notes": ["The remaining notes are on the crystal's structure and ground state.", "The magnetic order is undecided, since the lowest states are too close to rank with confidence."]}, "run_times": {"this_property": ["Our DFT code, r²SCAN+rVV10 single point with Bader charges (24 atoms, 72 k-points, spin-polarised): 66 s on 16 vCPUs (AMD EPYC)."]}}